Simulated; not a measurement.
{"series": "Mg in place of Sc at the grain boundaries of Al3Sc (L12)", "what_changes": "the boundary", "about": "These values are gathered from the members' own records, and the series may have further members that aren't given here. A pair of members is compared in the methods that have both. The methods disagree on it if two put it in opposite orders, each by more than any stated margin, and it's otherwise too close to tell if one is within that margin. Signs are counted likewise. A percentage is null where the mean size is within the margin. Agreement between methods doesn't show that they're right.", "quantities": [{"quantity": "segregation energy, in eV: the guest's lowest form at the boundary less its lowest in the bulk, so negative where it's bound", "methods_and_checks": ["r²SCAN relaxations, from a learned potential's search, with the other methods as single points on those structures, scaled to their own lattices. They're at 0 K, with one guest in a small periodic cell. A guest is kept to its named sort of site, in the bulk too, though it may prefer another. In our tests on 6 cases in conducting compounds, twice the area moved the lowest segregation energy by 0.03 eV on average (3% of the mean size, and at most 0.05 eV), and the change in the work of separation by 0.02 eV on average (2% of the mean size, and at most 0.03 eV). Harder searches on other potentials found a form over 0.05 eV lower, in the bulk or at the boundary, in 1 of 20 random cases, and on the faces in 1 of 20. The wider cells were of NiAl, RuAl and TiN, the searches were in those, ZrN and TaN, and neither had a silicide or an antisite. Too few measurements could be compared to pass or fail our segregation energies in conducting compounds. Against the only one, a loosely measured free energy in NiAl, r²SCAN bound the guest too strongly, by 438% of the measured size."], "members": [{"member": "Σ11 (113)[1-10] symmetric tilt boundary", "r²SCAN": -0.67, "PBEsol": -0.66, "RPBE": -0.59}, {"member": "Σ5 (210)[001] symmetric tilt boundary", "r²SCAN": -0.45, "PBEsol": -0.52, "RPBE": -0.46}, {"member": "Σ5 (310)[001] symmetric tilt boundary", "r²SCAN": -0.99, "PBEsol": -1.03, "RPBE": -0.92}], "agreement": {"margin": 0.05, "all methods": {"on_each_member's_sign": {"agree": 3, "disagree": 0}, "on_each_pair's_order": {"agree": 3, "disagree": 0}}, "PBEsol against r²SCAN": {"on_each_member's_sign": {"agree": 3, "disagree": 0}, "on_each_pair's_order": {"agree": 3, "disagree": 0}, "mean_difference": -0.0333, "mean_absolute_difference_as_percent_of_the_mean_size": 5.7, "mean_absolute_difference_in_changes_between_members_as_percent_of_their_mean_size": 14.8}, "RPBE against r²SCAN": {"on_each_member's_sign": {"agree": 3, "disagree": 0}, "on_each_pair's_order": {"agree": 3, "disagree": 0}, "mean_difference": 0.0467, "mean_absolute_difference_as_percent_of_the_mean_size": 7.6, "mean_absolute_difference_in_changes_between_members_as_percent_of_their_mean_size": 16.7}}}, {"quantity": "change in the ideal work of separation, in eV for each guest, when the boundary is parted into two free faces, with the guest in its lowest form on or just under either face", "methods_and_checks": ["r²SCAN relaxations, from a learned potential's search, with the other methods as single points on those structures, scaled to their own lattices. They're at 0 K, with one guest in a small periodic cell. A guest is kept to its named sort of site, in the bulk too, though it may prefer another. In our tests on 6 cases in conducting compounds, twice the area moved the lowest segregation energy by 0.03 eV on average (3% of the mean size, and at most 0.05 eV), and the change in the work of separation by 0.02 eV on average (2% of the mean size, and at most 0.03 eV). Harder searches on other potentials found a form over 0.05 eV lower, in the bulk or at the boundary, in 1 of 20 random cases, and on the faces in 1 of 20. The wider cells were of NiAl, RuAl and TiN, the searches were in those, ZrN and TaN, and neither had a silicide or an antisite. Too few measurements could be compared to pass or fail our changes to cohesion in conducting compounds. r²SCAN had the right sign for 0 of 2 guests that mechanical tests find to strengthen NiAl's boundaries, or for 2 of 2 with the guest left where the cut finds it. No other compound was checked."], "members": [{"member": "Σ11 (113)[1-10] symmetric tilt boundary", "r²SCAN": -0.56, "PBEsol": -0.63, "RPBE": -0.5}, {"member": "Σ5 (210)[001] symmetric tilt boundary", "r²SCAN": -0.58, "PBEsol": -0.57, "RPBE": -0.47}, {"member": "Σ5 (310)[001] symmetric tilt boundary", "r²SCAN": -0.44, "PBEsol": -0.48, "RPBE": -0.4}], "agreement": {"margin": 0.05, "all methods": {"on_each_member's_sign": {"agree": 3, "disagree": 0}, "on_each_pair's_order": {"agree": 2, "disagree": 0, "too_close_to_tell": 1}}, "PBEsol against r²SCAN": {"on_each_member's_sign": {"agree": 3, "disagree": 0}, "on_each_pair's_order": {"agree": 2, "disagree": 0, "too_close_to_tell": 1}, "mean_difference": -0.0333, "mean_absolute_difference_as_percent_of_the_mean_size": 7.6, "mean_absolute_difference_in_changes_between_members_as_percent_of_their_mean_size": 57.1}, "RPBE against r²SCAN": {"on_each_member's_sign": {"agree": 3, "disagree": 0}, "on_each_pair's_order": {"agree": 2, "disagree": 0, "too_close_to_tell": 1}, "mean_difference": 0.07, "mean_absolute_difference_as_percent_of_the_mean_size": 13.3, "mean_absolute_difference_in_changes_between_members_as_percent_of_their_mean_size": 50.0}}}]}